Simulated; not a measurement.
{"formula": "PbNiUO6", "space_group": "P312", "property": "refractive index and optical absorption", "method": {"name": "r²SCAN+U by independent particles, moved to HSE06's gap, without excitons, local fields, phonons or spin–orbit coupling", "program": "dft", "known_error": "We have no test on magnets, and in our tests on 54 other crystals with direct gaps over 1.2 eV, it missed the refractive index measured below the gap by 3% on average."}, "notes": ["Spin–orbit coupling, which is left out, narrows the band gap by an estimated 0.13 eV, and may move the onsets by as much.", "The onsets share the error of HSE06's gap. In our tests on 44 magnetic insulators of 3d metals, HSE06 missed the measured gap, mostly an edge of absorption, by 0.7 eV on average, and was usually too wide.", "The remaining notes are on the crystal's structure and ground state.", "In our tests on oxides of divalent Mn or Ni, the gap in r²SCAN with a U was mostly too narrow, by up to 1.8 eV.", "With spin–orbit coupling a gap in r²SCAN+U is usually too narrow, so it needn't be nearer the real one than the gap without.", "r²SCAN+U can choose the wrong magnetic order, or give one to a crystal that really has none."], "structure": {"cell": {"a": 5.28, "c": 4.776}, "sites": [["Pb", "1a", 0, 0, 0], ["Ni", "1d", "1/3", "2/3", 0.5], ["U", "1f", "2/3", "1/3", 0.5], ["O", "6l", 0.3397, -0.001, 0.7361]], "relaxed_in": "r²SCAN+U (U = 2.4 eV on Ni and 1 eV on uranium)", "starting_structure": "a calculated one from the Alexandria database"}, "values": {"refractive_index_at_long_wavelengths": 2.36, "electronic_permittivity": 5.58, "refractive_index_at_589_nm": 2.53, "refractive_index_at_589_nm_by_polarisation": {"across c": 2.55, "along c": 2.47}, "birefringence_at_long_wavelengths": 0.078, "birefringence_at_589_nm": 0.076, "abbe_number": null, "onset_of_direct_absorption_at_1_per_μm_eV": 2.5, "onset_above_band_gap_eV": 0.12, "onset_of_direct_absorption_at_10_per_μm_eV": 3.11, "direct_absorption_at_589_nm_per_μm": 0, "efficiency_of_an_ideal_solar_cell_0.5_μm_thick_by_direct_absorption_percent": 11.1}, "ground_state": {"method": "r²SCAN+U", "program": "dft", "energy_above_hull_meV_per_atom": 57, "magnetic_order": "antiferromagnetic"}, "notes_on_the_results": {"notes": ["Every transition is moved up by 0.89 eV, which makes the least direct gap 2.47 eV, as in HSE06. The band gap in HSE06 is 2.39 eV, and without phonons nothing is absorbed between the two.", "The transition across r²SCAN+U's least direct gap is weak: its Kane energy 2|p|²/m is 0.03 eV, as a mean over polarisations (0.03 across c and 0.04 along c). The first transition at that point whose mean Kane energy is 1 eV or more lies 2.86 eV higher.", "The polarisations' onsets lie close together: their spread, from where one reaches 1 per μm to where all do, is 0.02 eV.", "Up to 9 eV, the mean ε₂, smoothed by 0.1 eV, has peaks of 5.0 at 4.0 eV and 6.0 at 5.5 eV.", "The mean index rises by 0.1934 from 656 to 486 nm, for an Abbe number of 7.9, which doesn't count, since the crystal absorbs at or near those wavelengths.", "Sunlight (AM1.5G) offers 7.7 mA/cm² above the band gap of 2.39 eV, of which a film 500 nm thick on a mirror, with no reflection at its front, absorbs 5.8 by direct transitions. With only the radiative loss of a perfect absorber with that gap, a film's efficiency would be 11.1%.", "In a magnet one shift for all transitions is crude, and those within an ion's own shell, which colour many such crystals, are missing. If p, d or f levels of Pb and uranium form a band edge, spin–orbit coupling mixes them, which can brighten a weak or forbidden transition, though not one that parity forbids. r²SCAN+U misplaces the f levels of uranium, so the transitions from or to them are unreliable."]}, "run_times": {"this_property": ["HSE06 single point with band energies (18 atoms, 48 k-points, bands at 4 k-points, spin-polarised): 3.5 min on 16 vCPUs (Intel Xeon).", "r²SCAN+U single point with independent-particle optics, 2 runs (18 atoms, 196 k-points, spin-polarised): 40 s (1 k-point for the optics, 60 empty bands) and 5.3 min (86 empty bands, k·p interpolation between the k-points) on 16 vCPUs.", "Together these used 2.5 vCPU-hours."]}}